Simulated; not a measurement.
{"formula": "ZrZnIn", "space_group": "C2/m", "property": "relaxed structure and formation energy", "method": {"name": "r²SCAN", "program": "dft", "known_error": "On alloys and other crystals with few anions or none in our tests, it missed measured formation enthalpies by 0.05 eV per atom and volumes by 1.5% on average. Its competing phases and elements may have used any of our builds. Put on one zero, their energies agreed within 0.13 meV per atom in nine of ten, but about one magnetic run in fifty ended in another state."}, "notes": ["A learned potential took the relaxation's first steps, and DFT finished it. No distortion of lower symmetry was looked for, except any that an order of spins or orbitals brings, so the crystal may be unstable against one.", "In our tests the cohesive energies of 22 transition metals missed by 0.4 eV per atom on average, and a compound carries its elements' errors in proportion.", "The states at the Fermi level are averaged over about 0.1 eV.", "The formation energy is relative to ω-Zr (lower in r²SCAN than its usual form), hcp Zn and tetragonal In."], "structure": {"cell": {"a": 10.51, "b": 4.127, "c": 6.896, "beta": 128.22}, "sites": [["Zr", "4i", 0.0723, 0, 0.3287], ["Zn", "4i", 0.357, 0, 0.3295], ["In", "4i", 0.3323, 0, 0.9051]], "relaxed_in": "r²SCAN", "before_relaxation": {"source": "a calculated one from the Alexandria database", "space_group": "C2/m", "cell": {"a": 10.572, "b": 4.168, "c": 6.907, "beta": 127.91}, "sites": [["Zr", "4i", 0.0719, 0, 0.328], ["Zn", "4i", 0.3564, 0, 0.332], ["In", "4i", 0.3325, 0, 0.9051]]}}, "values": {"formation_energy_eV_per_atom": -0.354, "energy_above_hull_meV_per_atom": 41, "cohesive_energy_eV_per_atom": 3.54, "band_gap_eV": 0.0, "states_at_fermi_level_per_eV_per_atom": 0.5, "unenhanced_sommerfeld_coefficient_mJ_per_K2_per_mol_of_atoms": 1.17, "density_g_per_cm3": 7.67, "volume_Å3_per_atom": 19.58, "magnetic_order": "none", "dimensions_of_bonding": 3, "is_polar": false, "nearest_neighbours_Å": {"Zn–Zn": 2.41, "Zn–In": 2.62, "Zr–Zn": 2.86}, "neighbours": {"Zr": "5 Zn (2 at 2.86, 1 at 2.99 and 2 at 3.07 Å), 6 In at 3.13 to 3.49 Å and 4 Zr (1 at 3.51, 2 at 3.59 and 1 at 3.79 Å)", "Zn": "1 Zn at 2.41 Å, 3 In (2 at 2.62 and 1 at 2.77 Å) and 5 Zr (2 at 2.86, 1 at 2.99 and 2 at 3.07 Å)", "In": "3 Zn (2 at 2.62 and 1 at 2.77 Å), 1 In at 2.90 Å and 6 Zr at 3.13 to 3.49 Å [2 more In at 3.43 Å]"}, "lowest_mixture_of_other_formulas": [{"formula": "Zr2Zn3In3", "space_group": "Pmmm", "share_of_atoms": 0.444, "formation_energy_eV_per_atom": -0.371, "structure_is_by_analogy": true}, {"formula": "Zr2Zn2In", "space_group": "Cmmm", "share_of_atoms": 0.417, "formation_energy_eV_per_atom": -0.413, "structure_is_from": "OQMD"}, {"formula": "Zr2In3", "space_group": "P4/m", "share_of_atoms": 0.139, "formation_energy_eV_per_atom": -0.42, "structure_is_from": "Alexandria"}], "energy_above_that_mixture_meV_per_atom": 41}, "notes_on_the_results": {"notes": ["The hull is built from a list of measured and predicted phases of these elements, in the same method. Most of those were relaxed by a learned potential and then loosely by DFT, which in a few left the potential's cell as it was. Where a further search of such a phase's structure and magnetic order ended lower and lowers the hull, that result counts.", "Another structure of this formula, one from OQMD in space group Cmmm, lies 13 meV per atom below the crystal. That structure has a formation energy of −0.367 eV per atom and 19.6 Å³ per atom, and is listed with 6 atoms in its primitive cell. On its own mesh of k-points, that structure's gap is zero in r²SCAN.", "No lower state came from starting with parallel or opposed spins."]}, "run_times": {"relaxation_and_ground_state": ["The learned potential PET-MAD, first guess at the structure, which DFT may not use (6 atoms): 10 s on 4 vCPUs (AMD EPYC).", "r²SCAN single point, 9 runs (6 atoms): from 9 s (288 k-points, light settings) to 44 s (288 k-points, spin-polarised, light settings) on 4 vCPUs (Intel Xeon), summing to 3.1 min.", "r²SCAN single point, 4 runs (12 atoms, spin-polarised, light settings): from 8 s (144 k-points) to 12 s (160 k-points) on 16 vCPUs (Intel Xeon), summing to 40 s.", "r²SCAN relaxation (6 atoms, 360 k-points, 7 steps): 15 s on 16 vCPUs (Intel Xeon).", "r²SCAN single point with band energies (6 atoms, 400 k-points, bands at 505 k-points): 12 s on 16 vCPUs (Intel Xeon).", "Together these used 31 vCPU-minutes."]}}